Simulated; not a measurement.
{"formula": "AgNiO2", "space_group": "R-3m", "property": "band gap", "method": {"name": "HSE06, without phonons or spin–orbit coupling", "program": "dft", "known_error": "In our tests on 44 magnetic insulators of 3d metals, HSE06 missed the measured gap, mostly an edge of absorption, by 0.7 eV on average, and was usually too wide."}, "notes": ["The least direct gap is taken within one spin.", "HSE06's band edges were sought on its k-mesh, at points where the ground state's bands lie at or near their edges, and where its own levels pointed to a narrower gap. So a place that symmetry doesn't fix is usually taken from those bands, and is only rough.", "HSE06 can hold up moments and open a false gap in a compound that is really a metal, as many with one d electron or a mixed valence are.", "Coordinates of k are in the reciprocal axes of the conventional cell.", "The remaining notes are on the crystal's structure and ground state.", "r²SCAN+U can choose the wrong magnetic order, or give one to a crystal that really has none."], "caution": "Some of these results are doubtful; see the notes after them.", "structure": {"cell": {"a": 2.946, "c": 18.313}, "sites": [["Ag", "3a", 0, 0, 0], ["Ni", "3b", 0, 0, 0.5], ["O", "6c", 0, 0, 0.1124]], "relaxed_in": "r²SCAN+U (U = 2.4 eV on Ni)", "starting_structure": "a calculated one from the Materials Project"}, "values": {"band_gap_eV": 0.11, "gap_type": "indirect", "valence_top_at": "zone-boundary point k = (0, 0.5, 1)", "conduction_bottom_at": "near k = (0.22, 0.11, 1.28)", "least_direct_gap_eV": 0.73, "least_direct_gap_at": "near k = (0.29, 0.35, 1)", "sizes_of_the_largest_moments_within_atomic_spheres_μB": {"Ni": 1.04}}, "measured": ["Measured on AgNiO2 (2H hexagonal, charge-ordered sqrt3 x sqrt3 cell, P6322): ordered moment 1.522 μB (for Ni, 4 K, neutron powder diffraction).", "Measured on AgNiO2 (2H delafossite, charge-ordered tripled cell, P6322): ordered moment 1.552 μB (for Ni, 4 K, neutron powder diffraction)."], "ground_state": {"method": "r²SCAN+U", "program": "dft", "energy_above_hull_meV_per_atom": 0, "band_gap_eV": 0.0, "magnetic_order": "ferromagnetic", "kind_of_order_is_decided_in_this_method": false}, "notes_on_the_results": {"notes": ["Both edges belong to the majority spin.", "HSE06's state is the lower of two that were found with the d or f orbitals filled differently, by 10 meV per atom.", "The remaining notes are on the crystal's structure and ground state.", "The crystal's relaxation began in space group C2/m with 4 atoms in the primitive cell, and ended within 0.03 Å of the higher symmetry of space group R-3m.", "A state with opposed spins, which keeps the starting structure's unequal bonds, lies a little higher, and the real crystal may be in it.", "The crystal comes out as a metal with its U, which suits insulators: a U favours moments, and an order of charges or orbitals that would open a gap can be missed."]}, "run_times": {"this_property": ["HSE06 single point with band energies, 5 runs (4 atoms, 324 k-points, spin-polarised): from 17 s (bands at 14 k-points) to 49 s (bands at 15 k-points) on 16 vCPUs, summing to 2.7 min.", "PBEsol+U single point, 6 runs (4 atoms, 50 k-points, spin-polarised): 6 to 12 s each on 4 vCPUs (Intel Xeon), summing to 46 s.", "PBEsol+U search for the lowest filling of the orbitals (4 atoms, 50 k-points, spin-polarised, light settings): 6 s on 4 vCPUs (Intel Xeon).", "Together these used 47 vCPU-minutes."]}}